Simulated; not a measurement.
{"formula": "Ge3N4", "space_group": "P6_3/m", "property": "relaxed structure and ground state", "method": {"name": "r²SCAN0", "program": "dft", "in_general": "The crystal is relaxed with density functional theory in a plane-wave PAW code, using r²SCAN0, a hybrid of r²SCAN with a quarter of exact exchange, with spin. DFT starts from a learned potential's guess (PET-MAD or PET-OMat) where that lies near the starting structure, and from the starting structure too where the guess goes far. A few collinear magnetic orders are tried wherever a moment survives, and the relaxation keeps the starting symmetry unless such an order lowers it. All this is at 0 K, for perfectly ordered crystals, without zero-point energy, spin–orbit coupling, a Hubbard U or long-range dispersion forces. Here r²SCAN relaxes each crystal first and searches its magnetic orders. r²SCAN0 then relaxes it again on a coarser k-mesh, and its energy is corrected to the usual mesh by the change that r²SCAN shows between the two. In HSE06, where we tested it, that leaves an error of about 2 meV per atom in an insulator, and up to 20 in a metal. Where both functionals give a crystal no moments and a gap of over 0.15 eV, and r²SCAN shows that the coarser mesh displaces its structure, that is corrected in the same way.", "caveats": ["r²SCAN0 is meant for wide gaps. In our tests, those that it put under 5 eV were 0.8 eV too wide on average."]}, "structure": {"cell": {"a": 7.99, "c": 3.061}, "sites": [["Ge", "6h", 0.1719, 0.4062, 0.25], ["N", "2c", "1/3", "2/3", 0.25], ["N", "6h", 0.3305, 0.302, 0.25]], "relaxed_in": "r²SCAN0", "starting_structure": "a calculated one from the Materials Project", "before_relaxation": {"space_group": "P6_3/m", "cell": {"a": 8.051, "c": 3.084}, "sites": [["Ge", "6h", 0.1709, 0.4063, 0.25], ["N", "2c", "1/3", "2/3", 0.25], ["N", "6h", 0.3304, 0.3031, 0.25]]}}, "values": {"volume_Å3_per_atom": 12.09, "density_g_per_cm3": 5.38, "formation_energy_eV_per_atom": -0.199, "band_gap_eV": 4.99, "least_direct_gap_eV": 4.99, "magnetic_order": "none"}, "notes_on_the_results": {"notes": ["Relaxed Ge₃N₄: space group P6_3/m, 14 atoms in the primitive cell, 12.09 Å³ per atom, 5.38 g/cm³", "Neighbours: Ge has 4 N (3 at 1.82 and 1 at 1.83 Å) [GeN₄ tetrahedron, angles 105 to 114°]. N1 has 3 Ge at 1.82 Å. N2 has 3 Ge (2 at 1.82 and 1 at 1.83 Å). The shortest Ge–Ge distance is 3.06 Å.", "Formation energy: −0.199 eV per atom, from Ge (space group Fd-3m) and N₂ molecules.", "Magnetism: no moments.", "r²SCAN had relaxed the crystal to 12.33 Å³ per atom.", "Band gap (r²SCAN0): 4.99 eV, direct, at Γ. On this structure r²SCAN's gap is 2.91 eV, and direct. r²SCAN0 is meant for wide gaps. In our tests, those that it put under 5 eV were 0.8 eV too wide on average."]}, "run_times": {"this_calculation": ["r²SCAN single point, 4 runs (14 atoms): from 4 s (54 k-points) to 11 s (300 k-points) on 4 vCPUs (AMD EPYC), summing to 30 s.", "r²SCAN relaxation (14 atoms, 72 k-points, 4 steps): 9 s on 4 vCPUs (AMD EPYC).", "r²SCAN0 relaxation (14 atoms, 54 k-points, 5 steps): 81 s on 16 vCPUs (Intel Xeon).", "r²SCAN single point with band energies, 2 runs (14 atoms, 72 k-points): 4 s (bands at 3 k-points) and 7 s (bands at 64 k-points) on 4 vCPUs (AMD EPYC).", "r²SCAN0 single point (14 atoms, 72 k-points): 20 s on 16 vCPUs (Intel Xeon).", "Together these used 30 vCPU-minutes."]}}